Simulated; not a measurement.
{"formula": "GeS", "space_group": "Pnma", "property": "an insulator's quasiparticle gap, as photoemission measures it", "method": {"name": "G₀W₀, starting from the crystal as relaxed in r²SCAN+rVV10", "program": "dft", "settings": {"start": "HSE06"}, "as_run": ["G₀W₀ from HSE06, by the DFT code, on the structure that r²SCAN+rVV10 relaxed in the DFT code, with the screening's full dependence on frequency and without spin–orbit coupling or phonons."], "by_quantity": ["band gap, least direct gap: G₀W₀ from HSE06"], "in_general": "One step of many-body perturbation theory corrects a starting functional's band edges for screened exchange and correlation. Excitons, phonons and spin–orbit coupling, which usually lower absorption edges, are left out. Started from r²SCAN it averaged 0.1 eV above 24 simple solids' measured gaps, and started from HSE06 0.3, scattering by 0.2. From r²SCAN, shallow filled d levels left gaps too narrow, by 1.4 eV in CuCl and 0.5 in ZnO, probably partly because our basis is incomplete. The DFT code calculates the quasiparticle levels. Our own scripts extrapolate them in plane waves and k-points, interpolate the corrections onto the crystal's denser bands, and for heavy atoms may estimate spin–orbit coupling from its effect in r²SCAN."}, "notes": ["G₀W₀ from HSE06, by the DFT code, on the structure that r²SCAN+rVV10 relaxed in the DFT code, with the screening's full dependence on frequency and without spin–orbit coupling or phonons."], "caution": "Some of these results are doubtful; see the notes after them.", "values": {"band_gap_by_G₀W₀_from_HSE06_in_eV": 1.94, "least_direct_gap_by_G₀W₀_from_HSE06_in_eV": 1.96, "excess_of_the_least_direct_gap_over_the_band_gap_by_G₀W₀_from_HSE06_in_eV": 0.02}, "structure": {"cell": {"a": 10.574, "b": 3.604, "c": 4.424}, "sites": [["Ge", "4c", 0.1244, 0.25, 0.1302], ["S", "4c", 0.3476, 0.25, 0.9902]], "relaxed_in": "r²SCAN+rVV10", "starting_structure": "a measured one from the Crystallography Open Database"}, "notes_on_the_results": {"notes": ["Band gap by G₀W₀: 1.94 eV, indirect, from Γ to a point near k = (0, 0.33, 0). The least direct gap is 1.96 eV, at Γ. Other k-points, in another valley or along a flat band, lie so near an edge in energy that whether the gap is direct is too close to tell. Taken at face value, the conduction band is 0.02 eV higher at Γ than at a point near k = (0, 0.33, 0). In r²SCAN+rVV10 the conduction-band bottom is at Γ, where G₀W₀'s band is too near its own bottom to tell which is lower. Here k is in the reciprocal axes of the conventional cell.", "In HSE06, G₀W₀'s two edge states lie 1.71 eV apart. With bare exact exchange in place of HSE06's exchange and correlation they would lie 6.4 eV apart, so screening takes back 4.5 eV. The quasiparticles' weights Z are 0.78 at the top and 0.80 at the bottom.", "Convergence: 96 k-points, with the screening and the empty bands cut off at 100 eV, give an unconverged 1.76 eV. Extrapolating the mesh, from 40 and 96 points, changes that by 0.00 eV. Extrapolating the basis, by runs with harder PAW files and cutoffs of up to 260 eV on a coarser mesh, from r²SCAN, and by a remainder that is fitted to higher cutoffs in small cells, changes it by +0.18 eV. An edge lies between the mesh's points, where the correction is interpolated. The numerical error is about ±0.06 eV, mostly from the basis.", "Spin–orbit coupling changes r²SCAN's gap by under 0.02 eV."], "on_the_method": {"caveats": ["An edge lies between the mesh's points, where the correction is interpolated. The numerical error is about ±0.06 eV, mostly from the basis."], "uncertainty_of_the_calculation": {"band gap": "0.06 eV"}}}, "run_times": {"this_calculation": ["G₀W₀@HSE06 quasiparticle energies with their ground state, 2 runs (8 atoms, 423 bands, 100 eV screening cutoff): 9.5 min (40 k-points) and 18 min (96 k-points) on 16 vCPUs (Intel Xeon).", "G₀W₀@r²SCAN quasiparticle energies with their ground state, 4 runs (8 atoms, 6 k-points): from 20 s (423 bands, 100 eV screening cutoff) to 8.4 min (1,645 bands, 260 eV screening cutoff) on 4 vCPUs (Intel Xeon), summing to 11 min.", "r²SCAN+rVV10 single point with band energies (8 atoms, 60 k-points, bands at 35 k-points): 9 s on 4 vCPUs (Intel Xeon).", "r²SCAN single point, 2 runs (8 atoms): 4 s (60 k-points) and 7 s (240 k-points) on 4 vCPUs (Intel Xeon).", "r²SCAN single point with band energies, 2 runs (8 atoms, 60 k-points): 5 s (bands at 14 k-points) and 9 s (bands at 100 k-points) on 4 vCPUs (Intel Xeon).", "r²SCAN+SOC single point with band energies (8 atoms, 60 k-points, with a search for the band edges over many further k-points): 53 s on 16 vCPUs (AMD EPYC).", "Together these used 8.3 vCPU-hours."]}}